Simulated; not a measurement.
{"formula": "Tl3Sc2SbS6", "space_group": "C2/m", "property": "relaxed structure and formation energy", "method": {"name": "r²SCAN", "program": "our DFT code", "known_error": "On compounds other than oxides and halides in our tests, it missed measured formation enthalpies by 0.06 eV per atom and volumes by 1.6% on average. Its competing phases and elements may have used any of our builds. Put on one zero, their energies agreed within 0.13 meV per atom in nine of ten, but about one magnetic run in fifty ended in another state."}, "notes": ["A learned potential took the relaxation's first steps, and DFT finished it. No distortion of lower symmetry was looked for, except any that an order of spins or orbitals brings, so the crystal may be unstable against one.", "The values with spin–orbit coupling rest on a further run, with no atom moved. All the others leave it out. In our tests on six compounds, our DFT code and VASP differed by 0.01 eV per atom on average in the coupling's effect on the formation energy.", "The hull is built from a list of measured and predicted phases of these elements, in the same method. Most of those were relaxed by a learned potential and then loosely by DFT, which in a few left the potential's cell as it was.", "In our tests the cohesive energies of 22 transition metals missed by 0.4 eV per atom on average, and a compound carries its elements' errors in proportion.", "Without spin–orbit coupling, which lowers free atoms of Tl, Pb, Bi and Po, the cohesive energy is too high.", "A label such as Tl1 counts that element's sites, in the structure's order.", "Our list of phases has no other structure of this formula, so none was compared.", "With spin–orbit coupling a gap in r²SCAN is usually too narrow, so it needn't be nearer the real one than the gap without."], "caution": "Some of these results are doubtful; see the notes after them.", "values": {"formation_energy_eV_per_atom": -1.188, "energy_above_hull_meV_per_atom": 15, "cohesive_energy_eV_per_atom": 4.07, "band_gap_eV": 0.91, "gap_is_direct": false, "least_direct_gap_eV": 1.34, "density_g_per_cm3": 5.82, "volume_Å3_per_atom": 24.19, "magnetic_order": "none", "formation_energy_with_spin_orbit_eV_per_atom": -1.148, "band_gap_with_spin_orbit_eV": 0.77, "least_direct_gap_with_spin_orbit_eV": 1.21, "dimensions_of_bonding": 3, "is_polar": false, "nearest_neighbours_Å": {"Sc–S": 2.61, "Sb–S": 2.72, "Tl–S": 3.15}, "neighbours": {"Tl1": "6 S (2 at 3.15 and 4 at 3.23 Å)", "Tl2": "6 S (2 at 3.16 and 4 at 3.23 Å)", "Sc": "6 S (2 at 2.61 and 4 at 2.62 Å) [ScS₆ octahedron, angles 84 to 93°]", "Sb": "6 S (2 at 2.72 and 4 at 2.73 Å) [SbS₆ octahedron, angles 85 to 95°]", "S1": "2 Sc at 2.61 Å, 1 Sb at 2.72 Å and 3 Tl (1 at 3.15 and 2 at 3.23 Å)", "S2": "2 Sc at 2.62 Å, 1 Sb at 2.73 Å and 3 Tl (1 at 3.16 and 2 at 3.23 Å)"}, "shortest_distances_of_other_pairs_Å": {"Tl–Tl": 3.82, "Sc–Sb": 3.88, "Sc–Sc": 3.88}, "lowest_mixture_of_other_formulas": [{"formula": "TlScS2", "space_group": "P6_3/mmc", "share_of_atoms": 0.667, "formation_energy_eV_per_atom": -1.594, "structure_is_from": "the Materials Project"}, {"formula": "TlSbS2", "space_group": "P-1", "share_of_atoms": 0.333, "formation_energy_eV_per_atom": -0.42}], "energy_above_that_mixture_meV_per_atom": 15}, "structure": {"cell": {"a": 6.718, "b": 11.629, "c": 7.763, "beta": 106.75}, "sites": [["Tl", "2a", 0, 0, 0], ["Tl", "4g", 0, 0.3357, 0], ["Sc", "4h", 0, 0.1667, 0.5], ["Sb", "2d", 0, 0.5, 0.5], ["S", "4i", 0.2171, 0, 0.6905], ["S", "8j", 0.2373, 0.3267, 0.6922]], "relaxed_in": "r²SCAN", "before_relaxation": {"source": "a calculated one from the Alexandria database", "space_group": "C2/m", "cell": {"a": 6.751, "b": 11.687, "c": 7.777, "beta": 106.79}, "sites": [["Tl", "2a", 0, 0, 0], ["Tl", "4g", 0, 0.336, 0], ["Sc", "4h", 0, 0.1669, 0.5], ["Sb", "2d", 0, 0.5, 0.5], ["S", "4i", 0.2165, 0, 0.6901], ["S", "8j", 0.2373, 0.3266, 0.6921]]}}, "notes_on_the_results": {"notes": ["Through its 6 S, each Tl shares edges with 6 Tl, 4 Sc and 2 Sb, and corners with 4 Sc and 2 Sb. Through its 6 S, Sc shares edges with 6 Tl, 3 Sc and 3 Sb, and corners with 6 Tl. Through its 6 S, Sb shares edges with 6 Tl and 6 Sc, and corners with 6 Tl.", "The formation energy is relative to hcp Tl, hcp Sc (ferromagnetic in r²SCAN, unlike the real metal; the moments lower that metal by about 40 meV per Sc atom), rhombohedral Sb and orthorhombic S₈.", "No moments survive from a start with parallel spins.", "The band gap is indirect, from the zone-boundary point k = (0, 0, 0.5) to the zone-boundary point k = (0.5, 0.5, −0.5). The least direct gap lies at the zone-boundary point k = (0, 1, 0). Here k is in the reciprocal axes of the conventional cell.", "Without spin–orbit coupling, a narrow gap in r²SCAN of a compound of Sb, Te, Hg or Tl can be too wide as well as too narrow."]}, "run_times": {"relaxation_and_ground_state": ["The learned potential PET-MAD, first guess at the structure, which DFT may not use (12 atoms): 12 s on 4 vCPUs (AMD EPYC).", "Our DFT code, r²SCAN single point, 2 runs (12 atoms): 5 s (3×3×3 k-mesh) and 25 s (32 k-points, spin-polarised) on 4 vCPUs (Intel Xeon).", "Our DFT code, r²SCAN relaxation (12 atoms, 32 k-points, 6 steps): 23 s on 4 vCPUs (Intel Xeon).", "Our DFT code, r²SCAN relaxation (12 atoms, 180 k-points, 3 steps): 12 s on 16 vCPUs (Intel Xeon).", "Our DFT code, r²SCAN single point with band energies (12 atoms, 32 k-points, bands at 76 k-points): 13 s on 16 vCPUs (Intel Xeon).", "Our DFT code, r²SCAN single point with band energies (12 atoms, 32 k-points, bands at 29 k-points): 15 s on 4 vCPUs (Intel Xeon).", "Our DFT code, r²SCAN+SOC single point with band energies, 2 runs (12 atoms, 3×3×3 k-mesh): 11 s (bands at 11 k-points) and 13 s (with a search for the band edges over many further k-points) on 16 vCPUs (Intel Xeon).", "Together these used 18 vCPU-minutes."]}}